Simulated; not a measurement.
{"step": "BBB* → B2* + B*", "face": "NiAl(110)", "about": "Part of a survey of atoms and small clusters of C, B, Si and P, some with N or O, which a precursor or co-reactant might leave in the thermal atomic layer deposition of NiAl on itself. The slab was cut from the crystal at rev-vdW-DF2's lattice (a = 2.881 Å), and is 6.2 Å thick, with its lowest 50% of atoms held and Al and Ni outermost. In rev-vdW-DF2 it had the lowest surface energy of 8 endings of 5 low-index faces that aren't polar, each in its smallest cell, at chemical potentials midway between those of the film's equilibria with its two neighbouring solids. In rev-vdW-DF2's tests of this slab with Cl, CO and an adatom, a finer k-mesh than the energies' moved an energy of adsorption by up to 0.02 eV (1.2%), a wider cell (where the site was the same) by 0.01 eV (1.1%), and more held layers by 0.04 eV (2.9%), where the percentages are of those energies' mean size.", "method": "Plane-wave PAW DFT in our DFT code. rev-vdW-DF2 made the structures and vibrations, from starts that learned potentials proposed, and r²SCAN+rVV10, optB88-vdW and RPBE are single points on those structures. optB88-vdW is close kin to rev-vdW-DF2, so their agreement shows little, and RPBE has no dispersion, so it binds large fragments too weakly. A star marks what is adsorbed. Each fragment is alone in its cell on a clean face, where a film that grows is crowded and rough. Energies are electronic, with no zero-point energy unless they say so. The slab is Al32Ni32, with its lowest 32 atoms held, in a cell of 0.94 nm² by 20 Å, with a dipole correction. Its k-mesh is 2×2 shifted for structures and 3×3 for energies, which are extrapolated from a Gaussian smearing of 0.2 eV. Each energy had a search for lower electronic states. rev-vdW-DF2's also tested for a magnet, and the other methods have spin only where it found one. Wavenumbers are with the slab held still, so by the reduced mass the stretch of a bond to one of its atoms is too low, by up to about half where that atom is much the lighter. Reactants and products are each at their lowest found, and apart, from runs that aren't among those timed here. Atoms count as bonded within 1.22 times the sum of their covalent radii plus 0.1 Å, and hollows of different stacking aren't told apart.", "search": "The learned potential PET-MAD began 18 scans and 40 guesses with the bonds half made, and refined the lowest, which it also tried at 24 other places. Another learned potential climbed from 32 copies of the lowest tops. DFT tried 2 of the lowest paths, and a lower one may exist. Moves between sites and conformers are taken to be faster than the step. One calculator jumped between all these structures, which is the likely cause of any warning on its trajectory's energy.", "known_errors": ["Against 15 barriers of small molecules on Ru, Rh, Ir and NiAl, derived from measurements (three are those of functionals that match molecular beams, one of them RPBE), the mean absolute error was 0.41 eV (46% of the mean size) in rev-vdW-DF2, 0.50 (55%) in r²SCAN+rVV10, 0.35 (39%) in optB88-vdW and 0.16 (18%) in RPBE. On average rev-vdW-DF2 put the 7 from the gas 0.56 eV (77%) too low, the 5 splittings on the surface 0.29 eV (31%) too low and the 3 recombinations 0.28 eV (22%) too high. In rev-vdW-DF2, 29 differences between them of over 0.2 eV (0.87 on average) were 58% off, and 86% had the right sign. So rev-vdW-DF2 missed our pass mark (0.2 eV and 25%, with differences under 50% off and 85% right in sign). RPBE met it. Trends between faces are barely tested. No measured case had a halogen, a precursor or a large ligand, or was on Mo or a silicide.", "No measured case had B, Si, P, a bare cluster or a C–C scission, and the error in an energy of formation grows with each atom.", "A random 162 steps were searched again on PET-MAD alone, about three times as hard and from another seed. In rev-vdW-DF2 its top was over 0.1 eV lower (about 14% of a typical barrier) in 24, and that much higher in 11. Only 10 of the lower ones were converged saddles that lead to the products, and those were at most 0.5 eV lower.", "As a test of the program alone, VASP made r²SCAN+rVV10 single points on the same structures for 1099 steps of smaller fragments without spin. Its barriers differed from our DFT code's by a mean 0.004 eV (0.6% of their mean size), and by at most 0.03."], "outcome": "The top is a saddle that was converged on DFT's forces, with a negative curvature along its mode. DFT relaxations from its two sides gave the structures before and after it. Those could stop at 0.05 eV/Å, so either may be a shelf and no true minimum.", "top_above_the_reactants_eV": {"r²SCAN+rVV10": 1.14, "optB88-vdW": 1.14, "RPBE": 1.4}, "reaction_energy_eV": {"rev-vdW-DF2": 0.08, "r²SCAN+rVV10": 0.01, "optB88-vdW": 0.07, "RPBE": 0.38, "range": "0.37 eV, 274% of their mean size (0.07 eV without RPBE)", "signs": "too near zero to tell"}, "rates": {"about": "By transition-state theory, at kT/h over the highest in free energy of the top and the two sides, with no tunnelling, diffusion or count of equivalent paths. Where two fragments meet, a constant is per site, and is to be multiplied by both coverages. The adsorbate's atoms vibrate harmonically on a rigid slab, with imaginary modes and those under 50 cm⁻¹ raised to that, which understates the entropy of what is loosely bound.", "°C": [200, 300, 400], "forward": {"rev-vdW-DF2_zero_point_change_to_the_top_eV": -0.02, "rev-vdW-DF2_prefactor_over_the_top_at_300_°C_per_s": "3.3e+12", "log10_rate_constant_per_s": {"rev-vdW-DF2": [0.9, 2.9, 4.4], "r²SCAN+rVV10": [0.6, 2.7, 4.2], "optB88-vdW": [0.6, 2.7, 4.2], "RPBE": [-2.2, 0.4, 2.2], "range": [3.1, 2.5, 2.2], "range_without_RPBE": [0.3, 0.2, 0.2]}}, "backward": {"rev-vdW-DF2_zero_point_change_to_the_top_eV": -0.03, "rev-vdW-DF2_prefactor_over_the_top_at_300_°C_per_s": "7.7e+12", "log10_rate_constant_per_s": {"rev-vdW-DF2": [2.2, 4.1, 5.4], "r²SCAN+rVV10": [1.2, 3.3, 4.7], "optB88-vdW": [1.9, 3.8, 5.2], "RPBE": [2.4, 4.2, 5.5], "range": [1.2, 0.9, 0.8], "range_without_RPBE": [1.0, 0.8, 0.7]}}}, "in_rev-vdW-DF2": {"apart": {"BBB*": "B to 2 Al and 2 Ni (×2); B to 1 Ni", "B*": "B to 3 Al and 2 Ni", "B2*": "B to 2 Al and 3 Ni; B to 3 Al and 2 Ni"}, "along_the_path": {"before": {"eV_against_the_top_on_the_structures_mesh": -1.19, "parting_B1–B2_Å": 1.59, "bonded": "B to 2 Al and 2 Ni (×2); B to 1 Ni"}, "top": {"eV_against_the_top_on_the_structures_mesh": 0.0, "parting_B1–B2_Å": 2.57, "bonded": "B to 2 Al and 2 Ni; B to 2 Al and 3 Ni; B to 3 Al and 2 Ni"}, "after": {"eV_against_the_top_on_the_structures_mesh": -0.29, "parting_B1–B2_Å": 3.86, "bonded": "B to 2 Al and 2 Ni; B to 4 Al and 3 Ni; B to 3 Al and 2 Ni"}}, "at_the_top": {"bonds_to_the_slab_Å": {"B1–Ni(s)": [1.86, 1.87], "B1–Al(s)": [2.22, 2.42], "B2–Ni(s)": [2.03, 2.08, 2.16], "B2–Al(s)": [2.1, 2.11], "B3–Ni(s)": [1.89, 1.92], "B3–Al(s)": [2.14, 2.39, 2.4]}, "own_bonds_Å": {"B2–B3": 1.68}, "bader_charge_e": -2.33, "bader_charges_e": {"B1": -0.58, "B2": -0.94, "B3": -0.81}, "work_function_eV": {"clean": 4.89, "with_it": 4.65}, "d_band_centre_of_the_bonded_atoms_when_clean_eV": -1.6, "largest_move_of_a_slab_atom_Å": 1.19, "wavenumbers_cm-1": "202 263 283 502 519 529 614 657 923"}}, "doubts": ["Some of these results are doubtful; see the notes after them."], "notes_on_the_results": {"doubts": ["B2* moves an atom of the slab by 1.19 Å, so it doesn't simply lie on the face as that was cut.", "On a rigid slab the saddle has no imaginary mode, so its lowest one is left out of the rates.", "The top moves an atom of the slab by 1.19 Å, so it doesn't simply lie on the face as that was cut."]}, "run_times": ["a search for a fragment's poses with the learned potential PET-MAD (67 atoms): 250 s on 16 vCPUs (AMD EPYC).", "a search for a step's saddles with the learned potential PET-MAD (67 atoms): 389 s on 16 vCPUs (AMD EPYC).", "rev-vdW-DF2 search for a saddle and its ends in our DFT code, with the learned potential PET-MAD choosing the steps, 2 runs (67 atoms): 274 to 275 s each on 16 vCPUs (AMD EPYC, Intel Xeon).", "rev-vdW-DF2 relaxation of a slab in our DFT code (64 atoms): 23 s on 16 vCPUs (AMD EPYC).", "rev-vdW-DF2 single point on a slab in our DFT code, with a search for lower electronic states, 3 runs (64 to 67 atoms): 11 to 220 s each on 16 vCPUs (AMD EPYC, Intel Xeon).", "r²SCAN+rVV10 single point on a slab in our DFT code, with a search for lower electronic states, 2 runs (64 to 67 atoms): 55 to 62 s each on 16 vCPUs (AMD EPYC).", "optB88-vdW single point on a slab in our DFT code, with a search for lower electronic states, 2 runs (64 to 67 atoms): 19 to 23 s each on 16 vCPUs (AMD EPYC).", "RPBE single point on a slab in our DFT code, with a search for lower electronic states, 2 runs (64 to 67 atoms): 16 to 27 s each on 16 vCPUs (AMD EPYC, Intel Xeon).", "searches for saddles and their ends with a learned potential, and not DFT (67 atoms): 21 s on one shared H100.", "rev-vdW-DF2 force constants of an adsorbate by finite differences in our DFT code (67 atoms): 206 s on 16 vCPUs (AMD EPYC)."]}